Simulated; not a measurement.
{"material": "A free film of monoclinic (P2₁/c) Hf0.5Zr0.5O2 with (011) faces, 8 layers of cations thick, at -1.5% biaxial strain, bare", "series": ["A free film of monoclinic (P2₁/c) Hf0.5Zr0.5O2 with (011) faces, 8 layers of cations thick, bare. What changes is the strain.", "A free film of a compound in the phase monoclinic (P2₁/c) with (011) faces, 8 layers of cations thick, at -1.5% biaxial strain, bare. What changes is the compound.", "A free film of Hf0.5Zr0.5O2 with faces that come from the fluorite cube's {110}, 8 layers of cations thick, at -1.5% biaxial strain, bare. What changes is the phase and its face."], "method": "Plane-wave PAW DFT in VASP 6.6.1, with static nuclei and a 600 eV cutoff, on a neutral periodic film of Zr8Hf8O32 with 14 Å of vacuum and a dipole correction. It was cut from the crystal's r²SCAN+rVV10 structure (indexed on a cell of 5.107, 5.209 and 5.268 Å at 90.0°, 99.2° and 90.0°), with a face of 5.031 × 7.298 Å at 83.5°. Hf and Zr fill alternate planes, which cross the film. Energies are on a 3×1 k-mesh that is shifted off Γ. Levels are on a 2×2 one with Γ, which can miss a band's edge, and so are HSE06's energies, as differences from r²SCAN+rVV10's. One-shot HSE06 is HSE06's energy and levels on r²SCAN+rVV10's orbitals, without self-consistency. There is no vibrational energy, substrate or electrode. The learned potential PET-MAD, with an electrostatic term of ours, relaxed 464 arrangements of a face on 1 cut between the layers of cations, with the inside held, and then 10 whole films. It also relaxed 7 starts made from the forms that like films take at another thickness or strain, in a smaller cell or in a like compound, or from its own with Hf and Zr exchanged. With steps from PET-MAD, r²SCAN+rVV10 relaxed 1 structure. No larger cell was searched, and no other phase unless this film or a like one fell into it. Every atom was free, with no symmetry. The other functionals' values are single points on that structure and on its crystal's. By our own marks, a film keeps its phase if at most a twentieth of its middle layers' bonds break, as few are new, and as vectors they lie within 0.42 Å of the crystal's on average. A bond that moves by over 1.2 Å counts as broken.", "known_errors": ["r²SCAN+rVV10's bare surface energies, as means over Wulff shapes, against 17 measured on oxides, nearly all by calorimetry on powders: 28% off on average (our mark is 25%), and 7 are too large in size; the changes between them are 79% off (mark 50%), and 37 of 49 go the right way. This missed our marks. The measurements disagree too: monoclinic ZrO2 has 3.45 J/m² by its heat of solution (Radha et al., 2009), and 1.93 by that of adsorbing water (Drazin and Castro, 2015).", "r²SCAN+rVV10's shifts of the outer atoms, against 18 from diffraction on TiO2, Al2O3, MgO and ZnO: 64% off on average (our mark is 40%), and 12 are too large in size; 16 of 18 have the right sign. This missed our marks.", "The crystals' ionisation energies in HSE06, one-shot or self-consistent, against 9 from photoemission on oxides and GaN: 7% off on average (our mark is 10%), and 3 are too large in size; the changes between them are 71% off (mark 50%), and 24 of 27 go the right way. This missed our marks.", "A search with twice the effort, from another seed, found a lower form, by over 0.02 J/m², in 0 of 40 bare films that keep their phase. The largest gain was 0.00 J/m², or 0% of their mean surface energy.", "The records give the forms so found, but a film with no such start may have missed as much.", "In PBEsol, Quantum ESPRESSO's energies for each area differ from VASP's by 1.1% on average, in 82 of our bare films.", "On average over the 306 of our bare Hf0.5Zr0.5O2 films that had both, one-shot HSE06 differs from self-consistent HSE06 by 0.2% in the energy for each area, +0.05 eV (+0.6%) in the ionisation energy and +0.13 eV (+2.4%) in the gap."], "thickness_at_the_crystal's_density_nm": 1.49, "r²SCAN+rVV10_phase": "Of the 78 bonds that its middle has as cut, it has broken 0, and it has made 0 new. As vectors they lie 0.08 Å from the crystal's. The coordination there is 6.7. So it keeps its phase.", "energies": {"about": "The film's energy over that of its crystal under the same strain, for the area of its two faces, so it's their mean.", "surface_energy_J_per_m2": {"r²SCAN+rVV10": 1.915, "r²SCAN": 1.679, "PBEsol": 1.583, "LDA": 1.839, "one-shot HSE06": 1.569, "HSE06": 1.567, "spread_as_percent_of_the_main_value": 18}, "the_compound's_usual_phase": "monoclinic (P2₁/c)", "the_film's_energy_over_that_phase's_crystal_meV_per_cation": {"r²SCAN+rVV10": 561.1, "r²SCAN": 501.2, "PBEsol": 465.2, "LDA": 522.1, "one-shot HSE06": 467.6, "HSE06": 467.2}, "its_own_crystal's_part_of_that_meV_per_cation": {"r²SCAN+rVV10": 16.0, "r²SCAN": 23.4, "PBEsol": 14.8, "LDA": -1.1, "one-shot HSE06": 21.1, "HSE06": 21.4}}, "r²SCAN+rVV10_stress": {"about": "The film's stress beyond its crystal's, as the mean of its two faces. It's positive where a face would shrink, and x is along the cell's first axis.", "surface_stress_N_per_m": {"xx": 0.19, "yy": 5.45, "xy": 0.95}, "the_crystal's_own_GPa": {"xx": -4.73, "yy": -5.37, "xy": 0.78}}, "levels_eV": {"the_top's_vacuum_over_the_bottom's": {"r²SCAN+rVV10": -0.13, "r²SCAN": -0.13, "PBEsol": -0.11, "LDA": -0.12, "HSE06": -0.14}, "about_the_edges": "Against the vacuum beside each face. The film's own edges are its last filled and first empty levels, wherever in the film they lie. The crystal's edges are those of the bulk, placed by the mean potential at the middle layers' cations, so they leave out surface states and confinement.", "the_film's_own_edges": {"r²SCAN+rVV10": {"top": {"ionisation_energy": 6.97, "electron_affinity": 2.69}, "bottom": {"ionisation_energy": 7.1, "electron_affinity": 2.81}, "gap": 4.28}, "one-shot HSE06": {"top": {"ionisation_energy": 7.73, "electron_affinity": 2.24}, "bottom": {"ionisation_energy": 7.85, "electron_affinity": 2.37}, "gap": 5.49}, "HSE06": {"top": {"ionisation_energy": 7.67, "electron_affinity": 2.29}, "bottom": {"ionisation_energy": 7.81, "electron_affinity": 2.43}, "gap": 5.38}}, "the_crystal's_edges": {"r²SCAN+rVV10": {"top": {"ionisation_energy": 7.22, "electron_affinity": 2.81}, "bottom": {"ionisation_energy": 7.35, "electron_affinity": 2.94}, "gap": 4.41}, "one-shot HSE06": {"top": {"ionisation_energy": 7.96, "electron_affinity": 2.37}, "bottom": {"ionisation_energy": 8.09, "electron_affinity": 2.49}, "gap": 5.59}, "HSE06": {"top": {"ionisation_energy": 7.92, "electron_affinity": 2.42}, "bottom": {"ionisation_energy": 8.06, "electron_affinity": 2.56}, "gap": 5.5}}}, "r²SCAN+rVV10_structure": {"about": "Coordinations are Hoppe's effective ones, with their weighted bond lengths. An anion's charge is Bader's, with its hydrogens'. A face's anions are those down to 1.2 Å under its outer layer of cations.", "space_group_within_0.05_A": "P1", "its_cut_leaves_two_like_faces": true, "the_crystal": {"coordination": 6.8, "bond_A": 2.126, "bader_charge_e": 2.66, "anions": ["4 O on 3 cations at 2.08 Å, -1.31 e", "4 O on 4 cations at 2.18 Å, -1.35 e"]}, "layers_of_cations_from_the_top": {"coordination": [5.1, 6.1, 6.7, 6.7, 6.7, 6.7, 6.0, 5.2], "bond_A": [2.066, 2.112, 2.13, 2.128, 2.128, 2.13, 2.11, 2.069], "bader_charge_e": [2.58, 2.63, 2.66, 2.66, 2.66, 2.66, 2.62, 2.59]}, "spacings_between_them_A": [1.424, 2.177, 1.573, 2.147, 1.581, 2.18, 1.422], "their_changes_from_the_crystal's_percent": [-9.5, 1.5, 0.0, 0.1, 0.5, 1.6, -9.6], "each_face's_anions_and_any_foreign_ones_inside": {"top": ["2 O on 2 cations at 2.00 Å, -1.25 e", "3 O on 3 cations at 2.11 Å, -1.32 e"], "bottom": ["2 O on 2 cations at 2.00 Å, -1.24 e", "3 O on 3 cations at 2.12 Å, -1.32 e"]}, "cell_A": [[5.031, 0.0, 0.0], [0.829, 7.25, 0.0], [0.0, 0.0, 28.2]], "fractional_positions": {"O": "0.8021 0.1861 0.7516; 0.2802 0.5313 0.7392; 0.7860 0.7035 0.7316; 0.2676 0.9193 0.7089; 0.4811 0.2170 0.6837; 0.9532 0.4117 0.6680; 0.8511 0.9309 0.6615; 0.4837 0.5814 0.6560; 0.3454 0.0215 0.6068; 0.9883 0.6674 0.6050; 0.8839 0.1864 0.5981; 0.3729 0.3801 0.5720; 0.5458 0.6989 0.5616; 0.0305 0.9039 0.5340; 0.9212 0.4183 0.5311; 0.5628 0.0569 0.5236; 0.4189 0.5196 0.4771; 0.0661 0.1589 0.4717; 0.9551 0.6771 0.4675; 0.4462 0.8753 0.4398; 0.6194 0.1945 0.4294; 0.1014 0.3949 0.4037; 0.9994 0.9094 0.3975; 0.6353 0.5559 0.3941; 0.5007 0.9949 0.3451; 0.1378 0.6432 0.3403; 0.0336 0.1711 0.3331; 0.5095 0.3551 0.3178; 0.7266 0.6495 0.2919; 0.2074 0.8761 0.2700; 0.7072 0.0415 0.2618; 0.1966 0.3849 0.2484", "Zr": "0.6391 0.4376 0.7228; 0.1339 0.1417 0.6616; 0.7260 0.9174 0.5879; 0.1979 0.6243 0.5348; 0.7957 0.4114 0.4590; 0.2783 0.1142 0.4000; 0.8703 0.9051 0.3182; 0.3456 0.5981 0.2782", "Hf": "0.6436 0.9758 0.7221; 0.1172 0.6724 0.6824; 0.7098 0.4643 0.6017; 0.1903 0.1668 0.5433; 0.7898 0.9545 0.4668; 0.2585 0.6615 0.4137; 0.8514 0.4385 0.3409; 0.3500 0.1405 0.2801"}}, "run_times": ["a crystal's r²SCAN+rVV10 relaxation in VASP, with steps from PET-MAD, 2 runs (12 atoms): 255 to 675 s each on 16 vCPUs (AMD EPYC, Intel Xeon).", "a search of the faces with the learned potential PET-MAD, 2 runs (48 atoms): 155 to 388 s each on 16 vCPUs (AMD EPYC, Intel Xeon).", "a film's r²SCAN+rVV10 relaxation in VASP, with steps from PET-MAD (48 atoms): 487 s on 16 vCPUs (AMD EPYC).", "relaxations with the learned potential PET-MAD, 2 runs (48 atoms): 25 to 65 s each on 8 vCPUs (AMD EPYC).", "a film's single points in VASP, in r²SCAN+rVV10, r²SCAN, PBEsol and the LDA, with Bader's charges by critic2 (48 atoms): 854 s on 16 vCPUs (AMD EPYC).", "a film's one-shot HSE06 single point in VASP, after one in r²SCAN+rVV10 (48 atoms): 901 s on 16 vCPUs (AMD EPYC).", "a film's HSE06 single point in VASP, after one in r²SCAN+rVV10 (48 atoms): 5,002 s on 32 vCPUs (AMD EPYC).", "a crystal's single points in VASP, in r²SCAN+rVV10, r²SCAN, PBEsol and the LDA, with Bader's charges by critic2, 2 runs (12 atoms): 194 to 302 s each on 8 vCPUs (AMD EPYC, Intel Xeon).", "a crystal's one-shot HSE06 single point in VASP, after one in r²SCAN+rVV10, 3 runs (12 atoms): 210 to 284 s each on 8 vCPUs (AMD EPYC).", "a crystal's HSE06 single point in VASP, after one in r²SCAN+rVV10, 3 runs (12 atoms): 754 to 1,107 s each on 32 vCPUs (AMD EPYC, Intel Xeon).", "a crystal's single points in VASP, in r²SCAN+rVV10, r²SCAN, PBEsol and the LDA, with Bader's charges by critic2 (12 atoms): 322 s on 16 vCPUs (AMD EPYC)."]}